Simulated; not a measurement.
{"formula": "CaYNi4Sn2", "space_group": "P-6m2", "property": "electric field gradients and quadrupole couplings", "method": {"name": "r²SCAN", "program": "our DFT code", "known_error": "In our tests on 74 crystals, 83 quadrupole couplings of various elements lay typically 10% from the measured ones, and within 25% four times in five, though small ones can be far off."}, "notes": ["The gradients are for atoms at rest. Vzz is the tensor's principal value of largest size. A coupling is the size of eQVzz/h, for the isotope's tabulated quadrupole moment Q (Stone, IAEA, INDC(NDS)-0833, 2021). A site's number counts its element's sites in the structure's order.", "Spin–orbit coupling is left out, which can move the gradients at and beside Sn. In our tests it moved some heavy elements' by next to nothing, and Bi's in Bi₂Se₃ by over half."], "caution": "Some of these results are doubtful; see the notes after them.", "structure": {"cell": {"a": 4.314, "c": 9.216}, "sites": [["Ca", "1a", 0, 0, 0], ["Y", "1d", "1/3", "2/3", 0.5], ["Ni", "2g", 0, 0, 0.3181], ["Ni", "2h", "1/3", "2/3", 0.2071], ["Sn", "2i", "2/3", "1/3", 0.2515]], "relaxed_in": "r²SCAN", "starting_structure": "a calculated one from the Open Quantum Materials Database"}, "values": {"sites": {"Ca": {"Vzz_1e21_V_per_m2": -2.87, "asymmetry": 0.0, "Vzz_axis": "along c (towards a neighbouring Ni)", "isotope": "43Ca", "quadrupole_coupling_size_MHz": 2.83, "highest_NQR_line_MHz": 0.607}, "Y": {"Vzz_1e21_V_per_m2": -6.14, "asymmetry": 0.0}, "Ni1": {"Vzz_1e21_V_per_m2": null}, "Ni2": {"Vzz_1e21_V_per_m2": 3.47, "asymmetry": 0.0, "isotope": "61Ni", "quadrupole_coupling_size_MHz": 13.6, "highest_NQR_line_MHz": 6.8}, "Sn": {"Vzz_1e21_V_per_m2": 19.7, "asymmetry": 0.0}}}, "ground_state": {"method": "r²SCAN", "program": "our DFT code", "energy_above_hull_meV_per_atom": 68, "magnetic_order": "none"}, "notes_on_the_results": {"notes": ["In 10²¹ V/m², Vzz comes out as +0.61 (asymmetry 0.00) at Ni1. That isn't given as a value, since it changes much with the k-points.", "The gradient at Ni2 is less sure than the known error says. In our repeats of gradients over 0.3 × 10²¹ V/m² that passed our other checks, our DFT code's and VASP's sizes differed by over a quarter at 17 of 48 sites of Ni and 12 of 44 of Ir, against 4% of all others.", "At Y, Ni2 and Sn, a coarser mesh of k-points may change the gradient by up to a quarter, or by 0.04 × 10²¹ V/m² where it is small."]}, "run_times": {"this_property": ["Our DFT code, r²SCAN single point with electric field gradients (8 atoms, 3,249 k-points): 23 s on 16 vCPUs (AMD EPYC).", "Our DFT code, r²SCAN single point with electric field gradients (8 atoms, 1,575 k-points): 50 s on 4 vCPUs (AMD EPYC).", "Together these used 9.5 vCPU-minutes."]}}